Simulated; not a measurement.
{"formula": "SbSI", "space_group": "Pnma", "property": "effective masses", "method": {"name": "r²SCAN+rVV10 without spin–orbit coupling or phonons, as the bare bands' conductivity masses, averaged over each edge's carriers at 300 K", "program": "The DFT code and BoltzTraP2 26.3.1", "known_error": "In our tests against HSE06 with spin–orbit coupling, r²SCAN's mean masses were 8% off for the electrons of 12 semiconductors and 13% off for the holes of nine, which were mostly too light."}, "notes": ["A carrier's mass is the harmonic mean over directions.", "The distance to the next band is the least at one k-point, among the states within 0.1 eV of the edge.", "Spin–orbit coupling on its heavy atoms can change the masses markedly.", "Spin–orbit coupling splits a degenerate valence top, and can make the holes' density-of-states mass lighter.", "Coordinates of k are in the reciprocal axes of the conventional cell.", "The remaining notes are on the crystal's structure and ground state.", "The gap in r²SCAN+rVV10 is typically 20 to 30% too narrow, by our tests.", "With spin–orbit coupling a gap in r²SCAN+rVV10 is usually too narrow, so it needn't be nearer the real one than the gap without."], "caution": "The crystal's structure or ground state is in some doubt; see the notes after the results.", "structure": {"cell": {"a": 8.635, "b": 4.087, "c": 10.226}, "sites": [["Sb", "4c", 0.1172, 0.25, 0.1241], ["S", "4c", 0.3458, 0.25, 0.455], ["I", "4c", 0.0094, 0.25, 0.673]], "relaxed_in": "r²SCAN+rVV10", "starting_structure": "a calculated one from the Materials Project"}, "values": {"electron_mass_mₑ": 0.39, "electron_masses_by_direction_mₑ": {"along b": 0.22, "along c": 0.37, "along a": 2.3}, "electron_density_of_states_mass_mₑ": 1.3, "effective_density_of_conduction_states_at_300_K_per_cm3": 3.7e+19, "conduction_bottom_at": "near k = (0.33, 0, 0.44)", "distance_to_the_next_conduction_band_eV": 0.0, "hole_mass_mₑ": 0.99, "hole_masses_by_direction_mₑ": {"along b": 0.62, "along c": 1.2, "along a": 1.6}, "hole_density_of_states_mass_mₑ": 4.8, "effective_density_of_valence_states_at_300_K_per_cm3": 2.7e+20, "valence_top_at": "near k = (0.5, 0.15, 0)", "distance_to_the_next_valence_band_eV": 0.0}, "ground_state": {"method": "r²SCAN+rVV10", "program": "dft", "energy_above_hull_meV_per_atom": 0, "magnetic_order": "none"}, "notes_on_the_results": {"notes": ["Two bands meet at the valence top.", "The remaining notes are on the crystal's structure and ground state.", "The crystal's relaxation began in space group Pna2_1 with 12 atoms in the primitive cell, and ended within 0.03 Å of the higher symmetry of space group Pnma.", "Only estimates put some other structures of this formula higher, so one may still be lower. They rest on stored DFT results in the DFT code's r²SCAN, shifted by a fit to the scale of the DFT code's r²SCAN+rVV10. Only the shift depends on structures that a learned potential relaxed."]}, "run_times": {"this_property": ["r²SCAN+rVV10 single point with band energies, 6 runs (12 atoms, 36 k-points): from 10 s (bands at 36 k-points) to 43 s (bands at 262 k-points) on 16 vCPUs, summing to 2.1 min.", "r²SCAN+rVV10 single point with band energies (12 atoms, 36 k-points, bands at 2 k-points): 11 s on 4 vCPUs (AMD EPYC).", "BoltzTraP2, band interpolation and Boltzmann transport (12 atoms, 6 bands, 709 irreducible k-points): 15 s on 4 vCPUs (AMD EPYC).", "Together these used 36 vCPU-minutes."]}}